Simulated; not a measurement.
{"formula": "ZrMn6Ge5Sb", "space_group": "P-6m2", "property": "magnetic ground state among collinear orders", "method": {"name": "r²SCAN", "program": "dft", "known_error": "On metals of V to Ni other than oxides and halides in our tests, it told rightly whether a magnet has a net moment or is an antiferromagnet in 82 of 96, made strong magnets' net moments 14% too large on average, and gave moments to 13 of 22 that have no magnetic order. Its competing phases and elements may have used any of our builds. Put on one zero, their energies agreed within 0.13 meV per atom in nine of ten, but about one magnetic run in fifty ended in another state."}, "notes": ["The moments are spins alone, and a site's is that within a sphere whose radius is about 0.4 of its atom's shortest bond.", "A label such as Ge2 counts that element's sites, in the structure's order.", "The values with spin–orbit coupling rest on a further run, with no atom moved and the spins started along c. All the others leave it out.", "Plain r²SCAN's moments in the antiferromagnetic metals that we tested were about right where the measured ones are large, but 1 to 2 μB too high where those are about 2 μB or less. Plain r²SCAN also gives moments, small or large, to many metals that have no magnetic order."], "caution": "Some of these results are doubtful; see the notes after them.", "values": {"magnetic_order": "antiferromagnetic", "kind_of_order_is_decided_in_this_method": false, "net_moment_μB_per_formula_unit": 0.0, "site_moments_μB": {"Mn": [2.58, -2.58], "Ge2": [0.13, -0.13], "Ge4": [0.16, -0.16], "Sb": [0.1, -0.1]}, "with_spin_orbit": {"sizes_of_spin_moments_μB": {"Mn": 2.59, "Ge": {"from": 0.0, "to": 0.16}}}, "without_it_on_the_same_k_points": {"sizes_of_spin_moments_μB": {"Mn": 2.59, "Ge": {"from": 0.0, "to": 0.16}}}, "list_of_orders": [{"order": "the ground state's order (spins opposed in none of the Mn–Mn pairs at 2.55 Å, none at 2.61 Å, all at 4.06 Å and none at 4.26 Å)", "energy_meV_per_magnetic_atom": -2.4}, {"order": "parallel spins", "energy_meV_per_magnetic_atom": 0}, {"order": "spins opposed in none of the Mn–Mn pairs at 2.55 Å, none at 2.61 Å, all at 4.06 Å and all at 4.26 Å", "energy_meV_per_magnetic_atom": 22}, {"order": "spins opposed in none of the Mn–Mn pairs at 2.55 Å, none at 2.61 Å, none at 4.06 Å and all at 4.26 Å", "energy_meV_per_magnetic_atom": 39}]}, "structure": {"cell": {"a": 5.161, "c": 8.334}, "sites": [["Zr", "1a", 0, 0, 0], ["Mn", "6n", 0.4981, 0.5019, 0.2435], ["Ge", "1c", "1/3", "2/3", 0], ["Ge", "1d", "1/3", "2/3", 0.5], ["Ge", "1e", "2/3", "1/3", 0], ["Ge", "2g", 0, 0, 0.3332], ["Sb", "1f", "2/3", "1/3", 0.5]], "relaxed_in": "r²SCAN", "starting_structure": "a calculated one, made by putting other elements into a structure from the Materials Project or the Crystallography Open Database and relaxing it with the learned potential PET-OMat"}, "ground_state": {"method": "r²SCAN", "program": "dft", "energy_above_hull_meV_per_atom": 66}, "notes_on_the_results": {"notes": ["By their coarse meshes of k-points, the list's energies can be several meV off.", "The magnetic order is undecided, since the lowest states are too close to rank with confidence. One of them has a net moment of 13.6 μB per formula unit, and the values are for another. Spins are parallel out to 2.61 Å, and opposed in all of the Mn–Mn pairs at 4.06 Å and in none at 4.28 Å. The spins form (001) layers 4.1 to 4.3 Å apart, two up and two down.", "This is the lowest state found from 20 collinear starts. The list's distances and energies, per Mn, are from rougher runs with fewer k-points, on the structure relaxed from parallel spins. With the two compared states relaxed and with the full k-points, this state lies 2.2 meV per Mn below parallel spins. The list leaves out further states, from +57 up."]}}